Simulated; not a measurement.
{"formula": "CuSCN", "space_group": "R3m", "property": "point defect", "of": {"defect": "O on N's site"}, "method": {"name": "HSE06 supercell at one k-point, with the atoms held where r²SCAN left them after a search in PBEsol, and corrected for its size", "program": "VASP 6.6.1, with our DFT code for the band gap and the permittivities, and pydefect 0.10.1 for the correction", "known_error": "Twenty donors' levels were 0.13 eV from measured ones on average, but the eight deeper than 0.1 eV were 0.3 off and the worst 1.2; it binds localised holes less deeply than our study in r²SCAN, by up to 2 eV in the widest gaps."}, "notes": ["Charges from +1 to −1 were calculated, in a supercell of 48 atoms whose images lie 9.6 Å apart. There, at one mean-value k-point, away from Γ, VASP relaxed ten defect structures with PBEsol, and then, with r²SCAN, the best at each charge that the defect held. A relaxation stops, often at its first step in the second functional, once it is predicted to gain under 4 meV more in the first or 8 meV in the second, and that gain is counted. One that runs out of steps may have up to 50 meV left. The size correction (after Kumagai and Oba) uses a static permittivity of 4.8 to 6.4 by axis.", "Only the nearest neighbours are listed, so longer bonds may be left out.", "The remaining notes are on the crystal's structure and ground state.", "r²SCAN puts Cu's and Ag's filled d levels too high, so such a compound's gap is typically 0.6 to 1.1 eV too narrow, and can close."], "caution": "Some of these results are doubtful; see the notes after them.", "values": {"host_band_gap_eV": 3.42, "stable_charges": [1, 0, -1], "transition_levels": [{"charges": "+1/0", "above_valence_band_eV": 0.72, "below_conduction_band_eV": 2.7}, {"charges": "0/-1", "above_valence_band_eV": 1.58, "below_conduction_band_eV": 1.84}]}, "structure": {"cell": {"a": 3.788, "c": 16.377}, "sites": [["Cu", "3a", 0, 0, 0], ["C", "3a", 0, 0, 0.1862], ["N", "3a", 0, 0, 0.115], ["S", "3a", 0, 0, 0.2876]], "relaxed_in": "r²SCAN", "starting_structure": "a calculated one from the Materials Project"}, "ground_state": {"method": "r²SCAN", "program": "our DFT code", "energy_above_hull_meV_per_atom": 286, "magnetic_order": "none"}, "notes_on_the_results": {"notes": ["VASP then ran HSE06 on four of the defect's structures and on the perfect cell, with the atoms held. Those are the states that were stable in r²SCAN or might become so, and the hybrid hasn't tested any other charge. The valence-band top is the perfect cell's highest level, moved by r²SCAN's step from its k-point to the true top, and the gap of 3.4 eV is HSE06's by our DFT code.", "As the Fermi level rises through the gap, the defect's charge goes from +1 to 0, then −1. (+1/0) lies 0.72 eV above the valence-band top and 2.70 eV below the conduction-band bottom. (0/−1) lies 1.58 eV above the valence-band top and 1.84 eV below the conduction-band bottom.", "Counting from the valence-band top, the study from r²SCAN's energies, in the same gap, has (+1/0) unsettled at 0.67 eV; (0/−1) at 1.39 eV. That study's energy at a charge of 0 isn't plain r²SCAN's, whose self-interaction tends to spread a carrier. The trapped hole's energy is taken from its orbital, as calculated in the same structure without that carrier.", "At a charge of +1, it has 1 C at 1.17 Å, where N had 1 C at 1.16 Å and 1 Cu at 1.88 Å (of which 1 Cu is now 2.27 Å away). At a charge of 0, with one unpaired electron and 70% of the atoms' spin on one C and one O, it has 1 C at 1.21 Å and 1 Cu at 2.05 Å, where N had 1 C at 1.16 Å and 1 Cu at 1.88 Å, and lies 0.3 Å off the site. At a charge of −1, it has 1 C at 1.19 Å and 1 Cu at 2.02 Å, where N had 1 C at 1.16 Å and 1 Cu at 1.88 Å, and lies 0.3 Å off the site, and one C atom has moved 0.9 Å off its site.", "At a charge of +1, HSE06 leaves a force of 1.3 eV/Å, net of any in the perfect cell, on an atom, so that state might gain up to some tenths of an eV by relaxing. With self-interaction taken out, the study in r²SCAN traps a hole 1.39 eV from the valence-band top, at a charge of 0. Methods can differ by half an eV or more on such a carrier, even on one structure.", "HSE06 often makes so wide a gap too narrow, by a few tenths of an eV or, in the widest, by over 2 eV, so levels may lie further from one edge or both than is given, and one just inside the true gap may be missed."]}, "run_times": {"this_property": ["Our DFT code, r²SCAN single point (4 atoms, 196 k-points): 5 s on 4 vCPUs (Intel Xeon Platinum 8259CL).", "Our DFT code, HSE06 single point with band energies (4 atoms, 196 k-points, bands at 1 k-point): 9 s on 16 vCPUs (AMD EPYC).", "Our DFT code, r²SCAN single point with band energies (4 atoms, 320 k-points, bands at 4 k-points): 3 s on 4 vCPUs (Intel Xeon 6975P-C).", "Our DFT code, r²SCAN DFPT Γ-point phonons, permittivity and Born charges with their ground state (4 atoms, 196 k-points, further k-points of its own for the field's response): 38 s on 4 vCPUs (Intel Xeon Platinum 8259CL).", "pydefect, finite-size charge corrections, 16 runs: 2 to 3 s each on 4 vCPUs (AMD EPYC), summing to 44 s.", "Its runs, timed or not, include those on the perfect crystal, and the semilocal search for the defect's structures."]}}